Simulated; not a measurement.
{"formula": "Rb6ZnBr8", "space_group": "R-3", "property": "relaxed structure and formation energy", "method": {"name": "r²SCAN+rVV10", "program": "dft"}, "notes": ["The hull is built from a list of measured and predicted phases of these elements, in the same method. Most of those were relaxed by a learned potential and then loosely by DFT, which in a few left the potential's cell as it was.", "A label such as Br1 counts that element's sites, in the structure's order.", "The formation energy is relative to bcc Rb, hcp Zn and solid Br₂.", "Our list of phases has no other structure of this formula, so none was compared.", "The gap of a halide in r²SCAN+rVV10 is typically 25 to 35% too narrow, by our tests."], "structure": {"cell": {"a": 9.778, "c": 19.316}, "sites": [["Rb", "18f", 0.0213, 0.4089, 0.9182], ["Zn", "3a", 0, 0, 0], ["Br", "6c", 0, 0, 0.3484], ["Br", "18f", 0.0092, 0.2286, 0.0793]], "relaxed_in": "r²SCAN+rVV10", "before_relaxation": {"source": "a guess, made by putting other elements into a known structure and scaling its cell", "space_group": "R-3", "cell": {"a": 9.911, "c": 20.108}, "sites": [["Rb", "18f", 0.0212, 0.4046, 0.9161], ["Zn", "3a", 0, 0, 0], ["Br", "6c", 0, 0, 0.3386], ["Br", "18f", 0.0114, 0.2421, 0.0814]]}}, "values": {"formation_energy_eV_per_atom": -1.752, "energy_above_hull_meV_per_atom": 70, "cohesive_energy_eV_per_atom": 2.99, "band_gap_eV": 3.97, "gap_is_direct": false, "least_direct_gap_eV": 3.99, "density_g_per_cm3": 3.79, "volume_Å3_per_atom": 35.54, "magnetic_order": "none", "dimensions_of_bonding": 3, "is_polar": false, "nearest_neighbours_Å": {"Zn–Br": 2.67, "Rb–Br": 3.36}, "neighbours": {"Rb": "7 Br at 3.36 to 3.70 Å", "Zn": "6 Br at 2.67 Å [ZnBr₆ octahedron]", "Br1": "6 Rb (3 at 3.39 and 3 at 3.42 Å)", "Br2": "1 Zn at 2.67 Å and 5 Rb at 3.36 to 3.70 Å"}, "shortest_distances_of_other_pairs_Å": {"Rb–Rb": 3.75}, "lowest_mixture_of_other_formulas": [{"formula": "Rb3ZnBr5", "space_group": "Pnma", "share_of_atoms": 0.6, "formation_energy_eV_per_atom": -1.713, "structure_is_from": "the Materials Project"}, {"formula": "RbBr", "space_group": "Pm-3m", "share_of_atoms": 0.4, "formation_energy_eV_per_atom": -1.985, "structure_is_from": "the Materials Project"}], "energy_above_that_mixture_meV_per_atom": 70}, "notes_on_the_results": {"notes": ["DFT reaches this structure both by itself and after a learned potential has taken the relaxation's first steps. No distortion of lower symmetry was looked for, except any that an order of spins or orbitals brings, so the crystal may be unstable against one.", "The RbBr in the mixture lies 3 meV per atom below its usual form, which is in space group Fm-3m (COD 9009737).", "No moments survive from a start with parallel spins.", "The band gap is indirect, from a point near k = (0.3, −0.24, 1.13) to Γ. The least direct gap lies at Γ. Here k is in the reciprocal axes of the conventional cell."], "on_the_method": {"known_error": "On compounds with a large volume per atom in our tests, it missed measured formation enthalpies by 0.06 eV per atom and volumes by 1.7% on average. Its competing phases and elements may have used any of our builds. Put on one zero, their energies agreed within 0.13 meV per atom in nine of ten, but about one magnetic run in fifty ended in another state."}}, "run_times": {"relaxation_and_ground_state": ["The learned potential PET-MAD, first guess at the structure, which DFT may not use (15 atoms): 19 s on 4 vCPUs (AMD EPYC).", "r²SCAN+rVV10 single point, 2 runs (15 atoms, 3×3×3 k-mesh, spin-polarised): 4 to 8 s each on 16 vCPUs.", "r²SCAN+rVV10 relaxation, 3 runs (15 atoms): from 5 s (16 k-points, 4 steps) to 13 s (3×3×3 k-mesh, 6 steps) on 16 vCPUs (Intel Xeon), summing to 26 s.", "r²SCAN+rVV10 single point with band energies, 3 runs (15 atoms, 3×3×3 k-mesh): from 4 s (bands at 15 k-points) to 14 s (bands at 44 k-points) on 16 vCPUs (Intel Xeon), summing to 25 s.", "Together these used 18 vCPU-minutes."]}}